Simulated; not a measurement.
{"formula": "TmCu2Si2", "space_group": "I4/mmm", "property": "orbital make-up of the electronic states", "method": {"name": "r²SCAN, with Löwdin's projections of the states", "program": "our DFT code", "known_error": "In our tests on 61 crystals, our DFT code and VASP agreed within 0.05 eV on a centre and 1 point on a share nine times in ten, but another choice of orbitals often changes a share by 10 to 60% of itself, and typically moves a centre by 0.1 eV, or by 0.3 for an early metal's d and 0.7 for a metal's p."}, "notes": ["Our DFT code projects the states on free atoms' orbitals, made orthogonal by Löwdin's method, and our own script averages over energy, so counts and shares are approximate.", "A shell's centre is the mean energy of the middle 80% of its filled states, over all its element's atoms, and its marks are the means around their 10% and 90% points. Its count includes its share of the bonds, so a formally empty shell has one too.", "Energies are from the Fermi level, and states are counted down to −12 eV, or −17 for Tm 5d and Si 3p. A shell may have gaps between its marks, so its centre is a mean and needn't be a level. Weight in a distant band can pull a mark far out, and the centre too.", "Densities of states are of both spins, and are converged to about 5%, except beside narrow peaks and in dips. Those at the Fermi level are averaged over about 0.1 eV, so beside a steep edge they take in its tail.", "The rest of the states lies in shells that aren't named, such as most elements' outer s, or in no orbital, as between the atoms. Most metals' empty p shells aren't projected on, so their neighbours' counts and shares take in part of that weight.", "The d shell of Tm is wide enough to take in part of the neighbours' states, so its weight in the filled states and at the Fermi level can be too high.", "The remaining notes are on the crystal's structure and ground state.", "Tm is calculated as trivalent, with its 4f electrons held in the core, so their moment and levels are left out. Its PAW file is pslibrary's, regenerated with an added f projector that was set by agreement with VASP."], "values": {"filled_shells": {"Tm 5d": {"electrons_per_atom": 2.4, "centre_eV": -3.2, "lower_mark_eV": -8.7, "upper_mark_eV": -0.6}, "Cu 3d": {"electrons_per_atom": 9.7, "centre_eV": -4.0, "lower_mark_eV": -5.1, "upper_mark_eV": -2.6}, "Si 3p": {"electrons_per_atom": 3.3, "centre_eV": -3.86, "lower_mark_eV": -7.2, "upper_mark_eV": -1.1}}, "states_at_the_fermi_level_per_eV_per_atom": 0.21, "mean_states_per_eV_per_atom_in_ranges_from_the_fermi_level": {"−1.5 to 0 eV": 0.34, "−0.3 to 0 eV": 0.24, "0 to 0.3 eV": 0.18, "0 to 1.5 eV": 0.2}, "shares_at_the_fermi_level_percent": {"Si 3p": 39, "Tm 5d": 34, "Cu 3d": 14, "the rest": 13}, "states_at_the_fermi_level_per_eV_per_atom_of_its_element": {"Tm 5d": 0.35, "Cu 3d": 0.074, "Si 3p": 0.2}}, "structure": {"cell": {"a": 3.915, "c": 9.911}, "sites": [["Tm", "2a", 0, 0, 0], ["Cu", "4d", 0, 0.5, 0.25], ["Si", "4e", 0, 0, 0.383]], "relaxed_in": "r²SCAN", "starting_structure": "a calculated one from the Materials Project"}, "ground_state": {"method": "r²SCAN", "program": "our DFT code", "energy_above_hull_meV_per_atom": 0, "magnetic_order_without_4f_moments": "none"}, "notes_on_the_results": {"notes": ["Within 1.5 eV of the Fermi level the density of states, per eV and atom and averaged over about 0.1 eV, is highest (0.60) at the lower end of that range. Within 1.5 eV of the Fermi level it is lowest (0.16) at +0.45 eV."]}, "run_times": {"this_property": ["Our DFT code, r²SCAN single point with density of states (5 atoms, 10×10×10 k-mesh, 18×18×18 k-mesh for the density of states): 27 s on 4 vCPUs (AMD EPYC)."]}}